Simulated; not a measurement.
{"formula": "NaLaNb4O12", "space_group": "I4/mmm", "property": "electric field gradients and quadrupole couplings", "method": {"name": "r²SCAN", "program": "dft", "known_error": "In our tests on 74 crystals, 83 quadrupole couplings of various elements lay typically 10% from the measured ones, and within 25% four times in five, though small ones can be far off."}, "notes": ["The gradients are for atoms at rest. Vzz is the tensor's principal value of largest size. A coupling is the size of eQVzz/h, for the isotope's tabulated quadrupole moment Q (Stone, IAEA, INDC(NDS)-0833, 2021). A site's number counts its element's sites in the structure's order.", "The remaining notes are on the crystal's structure and ground state.", "The gap in r²SCAN is typically 20 to 30% too narrow, by our tests."], "structure": {"cell": {"a": 5.545, "c": 15.885}, "sites": [["Na", "2a", 0, 0, 0], ["La", "2b", 0, 0, 0.5], ["Nb", "8g", 0, 0.5, 0.1296], ["O", "4c", 0, 0.5, 0], ["O", "4d", 0, 0.5, 0.25], ["O", "16m", 0.2444, 0.2444, 0.3849]], "relaxed_in": "r²SCAN", "starting_structure": "a calculated one from the Materials Project"}, "values": {"sites": {"Na": {"Vzz_1e21_V_per_m2": 0.035, "asymmetry": 0.0, "Vzz_axis": "along c", "isotope": "23Na", "quadrupole_coupling_size_MHz": 0.089, "highest_NQR_line_MHz": 0.044}, "La": {"Vzz_1e21_V_per_m2": -1.57, "asymmetry": 0.0, "isotope": "139La", "quadrupole_coupling_size_MHz": 7.82, "highest_NQR_line_MHz": 1.68}, "Nb": {"Vzz_1e21_V_per_m2": 2.63, "asymmetry": 0.14, "isotope": "93Nb", "quadrupole_coupling_size_MHz": 20.4, "highest_NQR_line_MHz": 3.39}, "O1": {"Vzz_1e21_V_per_m2": -3.35, "asymmetry": 0.45, "isotope": "17O", "quadrupole_coupling_size_MHz": 2.07, "highest_NQR_line_MHz": 0.599}, "O2": {"Vzz_1e21_V_per_m2": 0.043, "asymmetry": 0.0, "isotope": "17O", "quadrupole_coupling_size_MHz": 0.027, "highest_NQR_line_MHz": 0.008}, "O3": {"Vzz_1e21_V_per_m2": -2.21, "asymmetry": 0.79, "isotope": "17O", "quadrupole_coupling_size_MHz": 1.37, "highest_NQR_line_MHz": 0.374}}}, "ground_state": {"method": "r²SCAN", "program": "dft", "energy_above_hull_meV_per_atom": 35, "magnetic_order": "none"}, "run_times": {"this_property": ["r²SCAN single point with electric field gradients (18 atoms, 147 k-points): 19 s on 4 vCPUs (Intel Xeon)."]}}